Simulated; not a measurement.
{"formula": "RaTe2", "space_group": "I4/mcm", "property": "spin–orbit splittings at the band edges", "method": {"name": "r²SCAN with spin–orbit coupling", "program": "dft", "known_error": "In our tests on 11 semiconductors with no atom heavier than tellurium, r²SCAN's split-off energies were typically 5% under the measured ones (in Carrier and Wei, arXiv:cond-mat/0403409), while its gaps are usually too narrow, and its spin splittings have had only one test against measurement (Sakano et al., arXiv:1205.3005)."}, "notes": ["The bands, and so the gap, were made self-consistent with spin–orbit coupling, with no atom moved.", "The crystal has an inversion, which with time reversal keeps every level twofold, so no band's spins are split.", "Coordinates of k are in the reciprocal axes of the conventional cell.", "The remaining notes are on the crystal's structure and ground state.", "Nearly all the compounds of Ra from which the hull is built are copies of like elements' compounds, so a missing competing phase is likelier than usual.", "Without spin–orbit coupling, a narrow gap in r²SCAN+rVV10 of a compound of Sb, Te, Hg or Tl can be too wide as well as too narrow."], "structure": {"cell": {"a": 7.326, "c": 9.236}, "sites": [["Ra", "4a", 0, 0, 0.25], ["Te", "8h", 0.1346, 0.6346, 0]], "relaxed_in": "r²SCAN+rVV10", "starting_structure": "a guess, made by putting other elements into another crystal's structure, with its cell estimated from like compounds, by learned potentials and a fit to DFT's volumes"}, "values": {"r²SCAN_gap_without_the_coupling_eV": 0.87, "r²SCAN_gap_with_the_coupling_eV": 0.81, "valence_top_at": "zone-boundary point k = (0, 0, 1)", "conduction_bottom_at": "near k = (0.26, 0.26, 0)", "valence_spin_splitting_meV": 0, "valence_spin_splitting_coefficient_α_eV_Å": 0, "conduction_spin_splitting_meV": 0, "conduction_spin_splitting_coefficient_α_eV_Å": 0}, "ground_state": {"method": "r²SCAN+rVV10", "program": "dft", "energy_above_hull_meV_per_atom": 9, "magnetic_order": "none"}, "notes_on_the_results": {"notes": ["Without the coupling, neither edge is a threefold level that lies clear of the other bands, so no split-off energy is given."]}, "run_times": {"this_property": ["r²SCAN single point, 2 runs (6 atoms): 9 s (75 k-points) and 14 s (144 k-points) on 4 vCPUs (Intel Xeon).", "r²SCAN single point with band energies, 2 runs (6 atoms, 5×5×5 k-mesh): 13 s (bands at 11 k-points) and 25 s (bands at 60 k-points) on 4 vCPUs (Intel Xeon).", "r²SCAN+SOC single point with band energies (6 atoms, 75 k-points, with a search for the band edges over many further k-points): 2.8 min on 16 vCPUs (Intel Xeon).", "Together these used 49 vCPU-minutes."]}}